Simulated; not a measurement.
{"formula": "K4TlY3O8", "space_group": "R-3m", "property": "orbital make-up of the electronic states", "method": {"name": "r²SCAN, with Löwdin's projections of the states", "program": "our DFT code", "known_error": "In our tests on 61 crystals, our DFT code and VASP agreed within 0.05 eV on a centre and 1 point on a share nine times in ten, but another choice of orbitals often changes a share by 10 to 60% of itself, and typically moves a centre by 0.1 eV, or by 0.3 for an early metal's d and 0.7 for a metal's p."}, "notes": ["Our DFT code projects the states on free atoms' orbitals, made orthogonal by Löwdin's method, and our own script averages over energy, so counts and shares are approximate.", "A shell's centre is the mean energy of the middle 80% of its filled states, over all its element's atoms, and its marks are the means around their 10% and 90% points. Its count includes its share of the bonds, so a formally empty shell has one too.", "What a shell has below the lowest energy that is counted, as in the 2s bands of N, O and F, is left out, so its count can be short.", "Energies are from the valence-band top, and states are counted down to −12 eV, or −17 for K 3p and Tl 6s. A shell may have gaps between its marks, so its centre is a mean and needn't be a level. Weight in a distant band can pull a mark far out, and the centre too.", "The shares of the highest filled and the lowest empty state are means over any states that are degenerate with them. Those within 0.3 eV can differ, since a flatter band nearby can outweigh that state.", "The rest of the states lies in shells that aren't named, such as most elements' outer s, or in no orbital, as between the atoms. Most metals' empty p shells aren't projected on, so their neighbours' counts and shares take in part of that weight.", "The d shell of Y is wide enough to take in part of the neighbours' states, so its weight in the filled states can be too high.", "These states are calculated without spin–orbit coupling, which would split Tl 6p.", "The remaining notes are on the crystal's structure and ground state.", "The gap in r²SCAN is typically 20 to 30% too narrow, by our tests."], "structure": {"cell": {"a": 6.896, "c": 18.605}, "sites": [["K", "3a", 0, 0, 0], ["K", "9e", 0.5, 0, 0], ["Tl", "3b", 0, 0, 0.5], ["Y", "9d", 0.5, 0, 0.5], ["O", "6c", 0, 0, 0.2281], ["O", "18h", 0.1635, 0.8365, 0.1025]], "relaxed_in": "r²SCAN", "starting_structure": "a calculated one from the Alexandria database"}, "values": {"filled_shells": {"K 3p": {"electrons_per_atom": 6.0, "centre_eV": -12.24, "lower_mark_eV": -12.6, "upper_mark_eV": -12.1}, "Tl 6s": {"electrons_per_atom": 0.9, "centre_eV": -4.89, "lower_mark_eV": -9.5, "upper_mark_eV": -4.7}, "Tl 6p": {"electrons_per_atom": 0.7, "centre_eV": -2.22, "lower_mark_eV": -2.5, "upper_mark_eV": -1.5}, "Y 4d": {"electrons_per_atom": 1.2, "centre_eV": -1.78, "lower_mark_eV": -3.0, "upper_mark_eV": -0.9}, "O 2p": {"electrons_per_atom": 5.0, "centre_eV": -1.19, "lower_mark_eV": -2.4, "upper_mark_eV": -0.3}}, "shares_within_0.3_eV_of_the_valence_band_top_percent": {"O 2p": 92, "Y 4d": 2, "the rest": 6}, "shares_within_0.3_eV_of_the_conduction_band_bottom_percent": {"Tl 6s": 36, "O 2p": 23, "Y 4d": 11, "the rest": 30}, "shares_of_the_highest_filled_state_percent": {"O 2p": 94, "the rest": 6}, "shares_of_the_lowest_empty_state_percent": {"Tl 6s": 36, "O 2p": 19, "Y 4d": 11, "the rest": 34}}, "ground_state": {"method": "r²SCAN", "program": "our DFT code", "energy_above_hull_meV_per_atom": 16, "magnetic_order": "none"}, "notes_on_the_results": {"notes": ["The highest energy at which K 3p holds most of the states is −11.94 eV, and the next band begins 2.15 eV above that."]}, "run_times": {"this_property": ["Our DFT code, r²SCAN single point with density of states (16 atoms, 5×5×5 k-mesh, 10×10×10 k-mesh for the density of states): 9 s on 16 vCPUs (AMD EPYC)."]}}